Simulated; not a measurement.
{"formula": "C24H24MnN6O10", "space_group": "P-1", "property": "Bader charges", "method": {"name": "r²SCAN+rVV10, with Bader's analysis of the density", "program": "our DFT code", "known_error": "In our tests on over 100 crystals, our DFT code's and VASP's mean charges of an element differed by 0.01 e in the median, and by about 0.3 e at most, in perchlorates, where our DFT code's match a calculation with all the electrons."}, "notes": ["Sites are numbered by element in the order of the structure's list, and are given only where an element's atoms differ by 0.05 e or more.", "A Bader charge is not an oxidation state: in a salt it's usually smaller, and in an alloy it also counts how the atoms share the space.", "Our own script averages the atoms' charges, and gives any maximum of the density on a bond between two like atoms of a non-metal or metalloid to those atoms.", "The remaining notes are on the crystal's structure and ground state.", "Without a U, the gap in r²SCAN+rVV10 of a compound with moments on an open d shell can be several times too narrow.", "r²SCAN+rVV10 can choose the wrong magnetic order, or give one to a crystal that really has none."], "caution": "The crystal's structure or ground state is in some doubt; see the notes after the results.", "structure": {"cell": {"a": 7.311, "b": 8.94, "c": 10.068, "alpha": 74.75, "beta": 71.91, "gamma": 81.34}, "sites": [["N", "2i", 0.0759, 0.848, 0.8467], ["N", "2i", 0.2304, 0.5439, 0.5696], ["N", "2i", 0.3452, 0.1953, 0.8229], ["H", "2i", 0.0469, 0.0251, 0.674], ["H", "2i", 0.1146, 0.6547, 1.0031], ["H", "2i", 0.1317, 0.8586, 0.4996], ["H", "2i", 0.164, 0.7886, 0.2071], ["H", "2i", 0.2019, 0.4718, 0.8434], ["H", "2i", 0.2924, 0.4402, 0.6134], ["H", "2i", 0.2854, 0.5795, 0.16], ["H", "2i", 0.2828, 0.2496, 0.5568], ["H", "2i", 0.3349, 0.8788, 0.094], ["H", "2i", 0.3963, 0.3676, 0.03], ["H", "2i", 0.3985, 0.0415, 0.4266], ["H", "2i", 0.4523, 0.0989, 0.1634], ["Mn", "1a", 0, 0, 0], ["C", "2i", 0.0815, 0.9012, 0.708], ["C", "2i", 0.1196, 0.6954, 0.8908], ["C", "2i", 0.1291, 0.8086, 0.6099], ["C", "2i", 0.1688, 0.5938, 0.8015], ["C", "2i", 0.1749, 0.6495, 0.6567], ["C", "2i", 0.2055, 0.5628, 0.4369], ["C", "2i", 0.279, 0.4304, 0.3662], ["C", "2i", 0.3094, 0.4612, 0.2178], ["C", "2i", 0.3121, 0.2781, 0.4412], ["C", "2i", 0.3718, 0.3426, 0.1454], ["C", "2i", 0.3754, 0.1598, 0.3678], ["C", "2i", 0.4049, 0.1913, 0.2203], ["O", "2i", 0.1242, 0.6821, 0.3801], ["O", "2i", 0.1734, 0.1834, 0.8252], ["O", "2i", 0.2025, 0.8557, 0.1101], ["O", "2i", 0.4082, 0.1148, 0.9231], ["O", "2i", 0.4466, 0.2877, 0.7216]], "relaxed_in": "r²SCAN+rVV10", "starting_structure": "a measured one from the Crystallography Open Database"}, "values": {"mean_charges_e": {"N": -0.61, "H": 0.21, "Mn": 1.57, "C": 0.24, "O": -0.85}, "charges_of_unlike_sites_e": {"N1": -1.37, "N2": -1.33, "N3": 0.88, "H1": 0.09, "H2": 0.08, "H3": 0.11, "H4": 0.65, "H5": 0.07, "H6": 0.49, "H7": 0.07, "H8": 0.08, "H9": 0.64, "H10": 0.05, "H11": 0.04, "H12": 0.09, "C1": 0.54, "C2": 0.54, "C3": 0.01, "C4": 0.0, "C5": 0.43, "C6": 1.5, "C7": -0.03, "C8": -0.03, "C9": -0.04, "C10": -0.03, "C11": -0.03, "C12": -0.03, "O1": -1.24, "O2": -0.62, "O3": -1.28, "O4": -0.57, "O5": -0.55}, "mean_basin_volumes_Å3": {"N": 11.3, "H": 5.0, "Mn": 10.5, "C": 10.3, "O": 15.3}}, "ground_state": {"method": "r²SCAN+rVV10", "program": "our DFT code", "energy_above_hull_meV_per_atom": 302, "magnetic_order": "ferromagnetic", "kind_of_order_is_decided_in_this_method": false}, "notes_on_the_results": {"notes": ["The remaining notes are on the crystal's structure and ground state.", "Its volume ends 6% smaller than in the measured structure from which it began. The calculation leaves out thermal and zero-point expansion.", "The magnetic order is undecided, since the lowest states are too close to rank with confidence. The spins lie 7.3 Å or more apart and hardly couple, so they would be paramagnetic at all but the lowest temperatures."]}, "run_times": {"this_property": ["Our DFT code, r²SCAN+rVV10 single point with Bader charges (65 atoms, 90 k-points, spin-polarised): 5.0 min on 16 vCPUs (Intel Xeon)."]}}